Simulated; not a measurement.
{"formula": "Tl(NO3)3·3H2O", "space_group": "R-3", "property": "effective masses", "method": {"name": "r²SCAN+rVV10 without spin–orbit coupling or phonons, as the bare bands' conductivity masses, averaged over each edge's carriers at 300 K", "program": "The DFT code and BoltzTraP2 26.3.1"}, "notes": ["A carrier's mass is the harmonic mean over directions.", "The distance to the next band is the least at one k-point, among the states within 0.1 eV of the edge.", "A density-of-states mass gives the effective density of states at 300 K, and can lie under the conductivity mass where a band isn't parabolic.", "Values are capped at 50 mₑ. A heavier mass is only rough, and the interpolation's noise can make it far too light.", "Coordinates of k are in the reciprocal axes of the conventional cell.", "The remaining notes are on the crystal's structure and ground state.", "In a crystal of molecules, the gap in r²SCAN+rVV10 was typically 35 to 45% narrower than by G₀W₀ in our tests."], "caution": "Some of these results are doubtful; see the notes after them.", "structure": {"cell": {"a": 11.73, "c": 10.549}, "sites": [["Tl", "6c", 0, 0, 0.2418], ["N", "18f", 0.0097, 0.2257, 0.1246], ["H", "18f", 0.0469, 0.2394, 0.6543], ["H", "18f", 0.063, 0.8623, 0.5778], ["O", "18f", 0.0036, 0.3133, 0.0651], ["O", "18f", 0.0496, 0.1651, 0.6134], ["O", "18f", 0.0778, 0.895, 0.8931], ["O", "18f", 0.0818, 0.5146, 0.8683]], "relaxed_in": "r²SCAN+rVV10", "starting_structure": "a measured one from the Crystallography Open Database"}, "values": {"electron_mass_mₑ": 1.3, "electron_masses_by_direction_mₑ": {"in the ab plane": 1.2, "along c": 1.6}, "electron_density_of_states_mass_mₑ": 1.2, "effective_density_of_conduction_states_at_300_K_per_cm3": 3.4e+19, "conduction_bottom_at": "Γ", "distance_to_the_next_conduction_band_eV": 0.35, "hole_mass_mₑ": 32, "hole_masses_by_direction_mₑ": {"in the ab plane": 23, "along c": "over 50"}, "hole_density_of_states_mass_mₑ": 26, "effective_density_of_valence_states_at_300_K_per_cm3": 3.3e+21, "valence_top_at": "zone-boundary point k = (0.5, 0, 0.5)", "distance_to_the_next_valence_band_eV": 0.0}, "ground_state": {"method": "r²SCAN+rVV10", "program": "dft", "energy_above_hull_meV_per_atom": 0, "magnetic_order": "none"}, "notes_on_the_results": {"notes": ["Holes, whose edge lies at the zone-boundary point k = (0.5, 0, 0.5): 23.4 mₑ in the ab plane and 110 along c, with a harmonic mean of 31.6. Their density-of-states mass, with all bands and valleys, is 25.8 mₑ. At the edge's own wavevector, the next band lies 0.06 eV lower. Among the states within 0.1 eV of the edge, that vertical distance falls to zero.", "The interpolation failed our checks on a uniform k-mesh of 144 points, so these masses are from one of 325, with any finer points near the band edges."], "on_the_method": {"known_error": "We have no test on crystals of molecules or on bands as narrow as its holes', whose masses depend strongly on the functional, and whose real carriers often hop as small polarons."}}, "run_times": {"this_property": ["r²SCAN+rVV10 single point with band energies, 11 runs (44 atoms, 3×3×3 k-mesh): from 5 s (bands at 30 k-points) to 66 s (bands at 422 k-points) on 16 vCPUs, summing to 4.8 min.", "BoltzTraP2, band interpolation and Boltzmann transport, 2 runs (44 atoms, 8 bands): 4 s (115 irreducible k-points) and 6 s (680 irreducible k-points) on 4 vCPUs (AMD EPYC).", "Together these used 77 vCPU-minutes."]}}